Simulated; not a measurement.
{"formula": "Cs2PdAt2Cl4", "space_group": "I4/mmm", "property": "effective masses", "method": {"name": "r²SCAN+rVV10 without spin–orbit coupling or phonons, as the bare bands' conductivity masses, averaged over each edge's carriers at 300 K", "program": "The DFT code and BoltzTraP2 26.3.1", "known_error": "Without spin–orbit coupling, masses in compounds of Tl, Pb, Bi, Po or At can be far off, and in our tests on two lead chalcogenides were about four times the measured ones or more."}, "notes": ["A carrier's mass is the harmonic mean over directions.", "The distance to the next band is the least at one k-point, among the states within 0.1 eV of the edge.", "Spin–orbit coupling on its heavy atoms can change the masses markedly.", "Spin–orbit coupling splits a degenerate valence top, and can make the holes' density-of-states mass lighter.", "Coordinates of k are in the reciprocal axes of the conventional cell.", "The remaining notes are on the crystal's structure and ground state.", "Nearly all the compounds of At from which the hull is built are copies of like elements' compounds, so a missing competing phase is likelier than usual.", "Spin–orbit coupling, left out unless a result names it, is strong in At. In our r²SCAN tests it raised four astatides' formation energies by 0.2 eV per At atom, lowered KAtF₄'s by as much, and narrowed the astatides' gaps by up to 0.9 eV.", "The ground state's two gaps alone don't show whether spin–orbit coupling has inverted the bands.", "With spin–orbit coupling a gap in r²SCAN+rVV10 is usually too narrow, unless the bands are inverted, so it needn't be nearer the real one than the gap without."], "caution": "The crystal's structure or ground state is in some doubt; see the notes after the results.", "values": {"electron_mass_mₑ": 0.23, "electron_masses_by_direction_mₑ": {"in the ab plane": 2.5, "along c": 0.083}, "electron_density_of_states_mass_mₑ": 0.7, "effective_density_of_conduction_states_at_300_K_per_cm3": 1.5e+19, "conduction_bottom_at": "zone-boundary point k = (0, 0, 1)", "distance_to_the_next_conduction_band_eV": 0.57, "hole_mass_mₑ": 1.4, "hole_masses_by_direction_mₑ": {"in the ab plane": 1.7, "along c": 0.96}, "hole_density_of_states_mass_mₑ": 3.6, "effective_density_of_valence_states_at_300_K_per_cm3": 1.7e+20, "valence_top_at": "Γ", "distance_to_the_next_valence_band_eV": 0.0}, "structure": {"cell": {"a": 8.114, "c": 9.086}, "sites": [["Cs", "4d", 0, 0.5, 0.25], ["Pd", "2a", 0, 0, 0], ["At", "4e", 0, 0, 0.3354], ["Cl", "8h", 0.2018, 0.2018, 0]], "relaxed_in": "r²SCAN+rVV10", "starting_structure": "a guess, made by putting other elements into another crystal's structure, with its cell estimated from like compounds, by learned potentials and a fit to DFT's volumes"}, "ground_state": {"method": "r²SCAN+rVV10", "program": "dft", "energy_above_hull_meV_per_atom": 0, "magnetic_order": "none"}, "notes_on_the_results": {"notes": ["Two bands meet at the valence top, to within 5 meV.", "The remaining notes are on the crystal's structure and ground state.", "In our tests on compounds of Rh, Ir, Pd, Pt or Au with oxygen or a halogen, so narrow a gap in r²SCAN+rVV10 was typically 45 to 65% narrower than HSE06's, which may itself be too wide."]}, "run_times": {"this_property": ["r²SCAN+rVV10 single point with band energies (9 atoms, 72 k-points, bands at 27 k-points): 42 s on 4 vCPUs (Intel Xeon).", "r²SCAN+rVV10 single point with band energies, 5 runs (9 atoms, 72 k-points): from 27 s (bands at 320 k-points) to 55 s (bands at 255 k-points) on 16 vCPUs (Intel Xeon), summing to 3.5 min.", "BoltzTraP2, band interpolation and Boltzmann transport (9 atoms, 4 bands, 646 irreducible k-points): 14 s on 4 vCPUs (AMD EPYC).", "Together these used 60 vCPU-minutes."]}}